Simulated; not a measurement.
{"formula": "YNiCuGa2", "space_group": "I-4m2", "property": "relaxed structure and formation energy", "method": {"name": "r²SCAN", "program": "dft", "known_error": "On alloys and other crystals with few anions or none in our tests, it missed measured formation enthalpies by 0.05 eV per atom and volumes by 1.5% on average. Its competing phases and elements may have used any of our builds. Put on one zero, their energies agreed within 0.13 meV per atom in nine of ten, but about one magnetic run in fifty ended in another state."}, "notes": ["A learned potential took the relaxation's first steps, and DFT finished it. No distortion of lower symmetry was looked for, except any that an order of spins or orbitals brings, so the crystal may be unstable against one.", "The hull is built from a list of measured and predicted phases of these elements, in the same method. Most of those were relaxed by a learned potential and then loosely by DFT, which in a few left the potential's cell as it was.", "In our tests the cohesive energies of 22 transition metals missed by 0.4 eV per atom on average, and a compound carries its elements' errors in proportion.", "The states at the Fermi level are averaged over about 0.1 eV.", "The formation energy is relative to hcp Y (ferromagnetic in r²SCAN, unlike the real metal; the moments lower that metal by about 40 meV per Y atom), ferromagnetic fcc Ni, fcc Cu and α-Ga.", "Our list of phases has no other structure of this formula, so none was compared."], "values": {"formation_energy_eV_per_atom": -0.516, "energy_above_hull_meV_per_atom": 51, "cohesive_energy_eV_per_atom": 4.18, "band_gap_eV": 0.0, "states_at_fermi_level_per_eV_per_atom": 0.6, "unenhanced_sommerfeld_coefficient_mJ_per_K2_per_mol_of_atoms": 1.41, "density_g_per_cm3": 7.04, "volume_Å3_per_atom": 16.54, "magnetic_order": "none", "dimensions_of_bonding": 3, "is_polar": false, "nearest_neighbours_Å": {"Cu–Ga": 2.38, "Ni–Ga": 2.38, "Y–Ga": 3.16}, "neighbours": {"Y": "8 Ga at 3.16 Å, 4 Ni at 3.20 Å and 4 Cu at 3.20 Å", "Ni": "4 Ga at 2.38 Å, 4 Cu at 2.90 Å and 4 Y at 3.20 Å [distorted cuboctahedron]", "Cu": "4 Ga at 2.38 Å, 4 Ni at 2.90 Å and 4 Y at 3.20 Å [distorted cuboctahedron]", "Ga": "2 Ni at 2.38 Å, 2 Cu at 2.38 Å, 1 Ga at 2.51 Å and 4 Y at 3.16 Å"}, "lowest_mixture_of_other_formulas": [{"formula": "YNiGa2", "space_group": "Cmmm", "share_of_atoms": 0.8, "formation_energy_eV_per_atom": -0.708, "structure_is_by_analogy": true}, {"formula": "Cu", "share_of_atoms": 0.2}], "energy_above_that_mixture_meV_per_atom": 51}, "structure": {"cell": {"a": 4.104, "c": 9.819}, "sites": [["Y", "2a", 0, 0, 0], ["Ni", "2c", 0, 0.5, 0.25], ["Cu", "2d", 0, 0.5, 0.75], ["Ga", "4e", 0, 0, 0.3721]], "relaxed_in": "r²SCAN", "before_relaxation": {"source": "a calculated one from the Alexandria database", "space_group": "I-4m2", "cell": {"a": 4.134, "c": 9.946}, "sites": [["Y", "2a", 0, 0, 0], ["Ni", "2c", 0, 0.5, 0.25], ["Cu", "2d", 0, 0.5, 0.75], ["Ga", "4e", 0, 0, 0.3729]]}}, "notes_on_the_results": {"notes": ["The YNiGa₂ in the mixture lies 14 meV per atom below a measured form, which is in space group Cmcm (COD 1523101).", "No lower state came from starting with parallel or opposed spins. The first, coarse run had moments, which died in the relaxation."]}, "run_times": {"relaxation_and_ground_state": ["The learned potential PET-OMat, first guess at the structure, which DFT may not use (5 atoms): 10 s on 4 vCPUs (AMD EPYC).", "r²SCAN single point, 11 runs: from 7 s (5 atoms, 400 k-points, light settings) to 33 s (10 atoms, 216 k-points, spin-polarised, light settings) on 4 vCPUs (AMD EPYC), summing to 2.4 min.", "r²SCAN single point (10 atoms, 256 k-points, spin-polarised, light settings): 19 s on 16 vCPUs (AMD EPYC).", "r²SCAN relaxation, 2 runs (5 atoms, 512 k-points, spin-polarised, 7 steps): 31 to 36 s each on 4 vCPUs (AMD EPYC).", "r²SCAN single point with band energies (5 atoms, 512 k-points, bands at 284 k-points): 27 s on 4 vCPUs (AMD EPYC).", "Together these used 22 vCPU-minutes."]}}